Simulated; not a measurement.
{"formula": "V11Fe", "space_group": "Immm", "property": "electric field gradients and quadrupole couplings", "method": {"name": "r²SCAN", "program": "dft", "known_error": "In our tests on 74 crystals, none a known magnet or with a U, 83 quadrupole couplings lay typically 10% from the measured ones, but small ones can be far off, and in four salts with nearly degenerate d orbitals Fe's Mössbauer splittings were mostly 1.6 to 3 times too large."}, "notes": ["The gradients are for atoms at rest. Vzz is the tensor's principal value of largest size. A coupling is the size of eQVzz/h, for the isotope's tabulated quadrupole moment Q (Stone, IAEA, INDC(NDS)-0833, 2021). A site's number counts its element's sites in the structure's order.", "The gradients are those of the magnetic state, whose order, uneven filling of the orbitals or slight distortion can give a site a gradient or an asymmetry that the structure's symmetry forbids. Where it makes a site's atoms differ, the largest is given. An NQR line leaves out the hyperfine field of that order, which would split it.", "The remaining notes are on the crystal's structure and ground state.", "r²SCAN puts the magnetic metals Cr, Fe and Co too low in energy beside many of their compounds, so one that has been made can seem unstable, most of all where that element is among its competing phases.", "r²SCAN can give a metal moments that are too large, or that the real one lacks, and can choose the wrong order."], "caution": "Some of these results are doubtful; see the notes after them.", "structure": {"cell": {"a": 4.189, "b": 5.949, "c": 12.594}, "sites": [["V", "2a", 0, 0, 0], ["V", "4h", 0, 0.2441, 0.5], ["V", "4i", 0, 0, 0.3306], ["V", "4j", 0.5, 0, 0.1657], ["V", "8l", 0, 0.253, 0.164], ["Fe", "2d", 0.5, 0, 0.5]], "relaxed_in": "r²SCAN", "starting_structure": "a guess, made by putting other elements into another crystal's structure, and relaxing or resizing it with learned potentials"}, "values": {"sites": {"V1": {"Vzz_1e21_V_per_m2": 2.15, "asymmetry": 0.32, "Vzz_axis": "along b", "isotope": "51V", "quadrupole_coupling_size_MHz": 2.71, "highest_NQR_line_MHz": 0.574}, "V2": {"Vzz_1e21_V_per_m2": -0.88, "asymmetry": 0.68, "Vzz_axis": "along a", "isotope": "51V", "quadrupole_coupling_size_MHz": 1.11, "highest_NQR_line_MHz": 0.226}, "V3": {"Vzz_1e21_V_per_m2": -1.25, "asymmetry": 0.01, "Vzz_axis": "along b", "isotope": "51V", "quadrupole_coupling_size_MHz": 1.57, "highest_NQR_line_MHz": 0.337}, "V4": {"Vzz_1e21_V_per_m2": -0.2, "asymmetry": 0.07, "Vzz_axis": "along a", "isotope": "51V", "quadrupole_coupling_size_MHz": 0.246, "highest_NQR_line_MHz": 0.053}, "V5": {"Vzz_1e21_V_per_m2": -0.36, "asymmetry": 0.64, "Vzz_axis": "along its bonds to Fe and V", "isotope": "51V", "quadrupole_coupling_size_MHz": 0.45, "highest_NQR_line_MHz": 0.092}, "Fe": {"Vzz_1e21_V_per_m2": 0.41, "asymmetry": 0.08}}}, "ground_state": {"method": "r²SCAN", "program": "dft", "energy_above_hull_meV_per_atom": 8, "magnetic_order": "ferrimagnetic"}, "notes_on_the_results": {"notes": ["At V4, a coarser mesh of k-points changes the gradient by 9%.", "By Löwdin's projections, V1's d orbitals hold 4.06 electrons, and dxy + dx²−y² − (dxz + dyz)/2 − dz² is −0.01, with z along the axis of Vzz; V2's d orbitals hold 4.00 electrons, and dxy + dx²−y² − (dxz + dyz)/2 − dz² is +0.05, with z along the axis of Vzz; V3's d orbitals hold 4.07 electrons, and dxy + dx²−y² − (dxz + dyz)/2 − dz² is −0.01, with z along the axis of Vzz. These counts move charge from anions to cations, so they compare only between sites with like neighbours, and to about 0.03 electron. A positive imbalance makes Vzz more positive, but uneven p orbitals, which aren't counted, often outweigh it.", "At Fe, a coarser mesh of k-points may change the gradient by up to a quarter, or by 0.04 × 10²¹ V/m² where it is small."]}, "run_times": {"this_property": ["r²SCAN single point with electric field gradients, 2 runs (12 atoms, spin-polarised): 58 s (540 k-points) and 2.1 min (1,125 k-points) on 16 vCPUs (AMD EPYC).", "r²SCAN single point (12 atoms, 540 k-points, spin-polarised): 51 s on 16 vCPUs (AMD EPYC).", "Together these used 62 vCPU-minutes."]}}